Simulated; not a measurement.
{"formula": "Co21Sn2B6", "space_group": "Fm-3m", "property": "shifts of the vibrations at Γ with pressure", "method": {"name": "harmonic modes at Γ, from force constants by displacements in r²SCAN, in cells with 2% less and more volume, with the shape and atoms relaxed, in the same magnetic order", "program": "The DFT code, with our own scripts for the modes and their slopes", "known_error": "In our only test on a metal, Sb, the slope was nearly twice the measured one, while in 14 insulators without moments, half of 62 measured slopes, all under 10 cm⁻¹ per GPa, were met within 0.4."}, "notes": ["A Grüneisen parameter is −d ln ν/d ln V, and a slope is that times the frequency over the bulk modulus, both at zero pressure and 0 K.", "In our tests, two codes' Grüneisen parameters differed by up to 0.15 for lines above 170 cm⁻¹, and mostly by up to 0.4 for those from 90 to 150, and none under 90 was compared. For a line near 90 cm⁻¹ that pressure softens fast, they were −5.9 and −4.4.", "In our tests on 20 non-magnetic metals in r²SCAN, 1.5 times the k-points along each axis changed the highest line's Grüneisen parameter by 3% or less in 18, and by 10 and 14% in the other two.", "The k-points can move a metal's low modes far: in our tests a denser mesh raised one by half in one metal, and made a large imaginary one real in another.", "The values leave out spin–orbit coupling.", "The remaining notes are on the crystal's structure and ground state.", "r²SCAN puts the magnetic metals Cr, Fe and Co too low in energy beside many of their compounds, so one that has been made can seem unstable, most of all where that element is among its competing phases. r²SCAN puts grey tin, the reference for Sn, about 0.1 eV per atom too far below white tin, the metal (against the real difference in Mehl et al., arXiv:2010.07168). So a metal's formation energy can be about 0.1 eV too high for each Sn atom, as our fit to measured intermetallics also finds, with a wide scatter. That changes its energy above the hull only where elemental Sn is a competing phase.", "r²SCAN can give a metal moments that are too large, or that the real one lacks, and can choose the wrong order."], "caution": "Some of these results are doubtful; see the notes after them.", "values": {"highest_mode_slope_cm-1_per_GPa": 5.5, "highest_mode_gruneisen_parameter": 2.05, "least_gruneisen_parameter_of_modes_from_50_cm-1": null, "modes": [{"frequency_cm-1": 100, "symmetry": "T2g", "allowed_in": "Raman", "gruneisen_parameter": 1.3, "slope_cm-1_per_GPa": 0.6, "kinetic_energy_and_motion": "Sn 64%, Co 36%"}, {"frequency_cm-1": 111, "symmetry": "T1u", "allowed_in": "infrared", "gruneisen_parameter": 1.2, "slope_cm-1_per_GPa": 0.7, "kinetic_energy_and_motion": "Co 90%"}, {"frequency_cm-1": 139, "symmetry": "Eg", "allowed_in": "Raman", "gruneisen_parameter": null, "slope_cm-1_per_GPa": null, "kinetic_energy_and_motion": "Co 94%"}, {"frequency_cm-1": 139, "symmetry": "T1g", "allowed_in": "neither Raman nor infrared", "gruneisen_parameter": 2.5, "slope_cm-1_per_GPa": 1.6, "kinetic_energy_and_motion": "Co 97%"}, {"frequency_cm-1": 146, "symmetry": "T1u", "allowed_in": "infrared", "gruneisen_parameter": 2.5, "slope_cm-1_per_GPa": 1.7, "kinetic_energy_and_motion": "Sn 57%, Co 39%"}, {"frequency_cm-1": 149, "symmetry": "Eu", "allowed_in": "neither Raman nor infrared", "gruneisen_parameter": 1.8, "slope_cm-1_per_GPa": 1.3, "kinetic_energy_and_motion": "Co 100%"}, {"frequency_cm-1": 165, "symmetry": "T2u", "allowed_in": "neither Raman nor infrared", "gruneisen_parameter": 2.1, "slope_cm-1_per_GPa": 1.7, "kinetic_energy_and_motion": "Co 99%"}, {"frequency_cm-1": 181, "symmetry": "T1g", "allowed_in": "neither Raman nor infrared", "gruneisen_parameter": 1.52, "slope_cm-1_per_GPa": 1.3, "kinetic_energy_and_motion": "Co 95%"}, {"frequency_cm-1": 187, "symmetry": "A2u", "allowed_in": "neither Raman nor infrared", "gruneisen_parameter": 2.67, "slope_cm-1_per_GPa": 2.4, "kinetic_energy_and_motion": "Co 100%"}, {"frequency_cm-1": 190, "symmetry": "T2g", "allowed_in": "Raman", "gruneisen_parameter": 1.76, "slope_cm-1_per_GPa": 1.6, "kinetic_energy_and_motion": "Co 98%"}, {"frequency_cm-1": 196, "symmetry": "T1u", "allowed_in": "infrared", "gruneisen_parameter": 2.75, "slope_cm-1_per_GPa": 2.6, "kinetic_energy_and_motion": "Co 96%"}, {"frequency_cm-1": 202, "symmetry": "T1g", "allowed_in": "neither Raman nor infrared", "gruneisen_parameter": 1.82, "slope_cm-1_per_GPa": 1.7, "kinetic_energy_and_motion": "Co 99%"}, {"frequency_cm-1": 206, "symmetry": "T1u", "allowed_in": "infrared", "gruneisen_parameter": 4.68, "slope_cm-1_per_GPa": 4.6, "kinetic_energy_and_motion": "Co 92%"}, {"frequency_cm-1": 212, "symmetry": "T2u", "allowed_in": "neither Raman nor infrared", "gruneisen_parameter": 1.75, "slope_cm-1_per_GPa": 1.8, "kinetic_energy_and_motion": "Co 99%"}, {"frequency_cm-1": 214, "symmetry": "A1g", "allowed_in": "Raman", "gruneisen_parameter": null, "slope_cm-1_per_GPa": null, "kinetic_energy_and_motion": "Co 85%, B 15%"}, {"frequency_cm-1": 218, "symmetry": "A2g", "allowed_in": "neither Raman nor infrared", "gruneisen_parameter": 1.92, "slope_cm-1_per_GPa": 2.0, "kinetic_energy_and_motion": "Co 100%"}, {"frequency_cm-1": 221, "symmetry": "Eu", "allowed_in": "neither Raman nor infrared", "gruneisen_parameter": 2.29, "slope_cm-1_per_GPa": 2.4, "kinetic_energy_and_motion": "Co 100%"}, {"frequency_cm-1": 230, "symmetry": "T2g", "allowed_in": "Raman", "gruneisen_parameter": 2.57, "slope_cm-1_per_GPa": 2.8, "kinetic_energy_and_motion": "Co 90%"}, {"frequency_cm-1": 236, "symmetry": "Eg", "allowed_in": "Raman", "gruneisen_parameter": null, "slope_cm-1_per_GPa": null, "kinetic_energy_and_motion": "Co 93%"}, {"frequency_cm-1": 237, "symmetry": "A2u", "allowed_in": "neither Raman nor infrared", "gruneisen_parameter": 2.71, "slope_cm-1_per_GPa": 3.1, "kinetic_energy_and_motion": "Co 100%"}, {"frequency_cm-1": 251, "symmetry": "T2g", "allowed_in": "Raman", "gruneisen_parameter": 1.83, "slope_cm-1_per_GPa": 2.2, "kinetic_energy_and_motion": "Co 87%"}, {"frequency_cm-1": 256, "symmetry": "T2u", "allowed_in": "neither Raman nor infrared", "gruneisen_parameter": 2.08, "slope_cm-1_per_GPa": 2.5, "kinetic_energy_and_motion": "Co 92%"}, {"frequency_cm-1": 260, "symmetry": "A1g", "allowed_in": "Raman", "gruneisen_parameter": null, "slope_cm-1_per_GPa": null, "kinetic_energy_and_motion": "Co 96%"}, {"frequency_cm-1": 265, "symmetry": "T1u", "allowed_in": "infrared", "gruneisen_parameter": 1.72, "slope_cm-1_per_GPa": 2.2, "kinetic_energy_and_motion": "Co 93%"}, {"frequency_cm-1": 266, "symmetry": "T2g", "allowed_in": "Raman", "gruneisen_parameter": 2.44, "slope_cm-1_per_GPa": 3.1, "kinetic_energy_and_motion": "Co 83%"}, {"frequency_cm-1": 286, "symmetry": "Eg", "allowed_in": "Raman", "gruneisen_parameter": null, "slope_cm-1_per_GPa": null, "kinetic_energy_and_motion": "Co 98%"}, {"frequency_cm-1": 287, "symmetry": "T1u", "allowed_in": "infrared", "gruneisen_parameter": 3.25, "slope_cm-1_per_GPa": 4.4, "kinetic_energy_and_motion": "Co 83%"}, {"frequency_cm-1": 432, "symmetry": "T1u", "allowed_in": "infrared", "gruneisen_parameter": 3.38, "slope_cm-1_per_GPa": 7.0, "kinetic_energy_and_motion": "B 81%, Co 18%; stretches Co–B"}, {"frequency_cm-1": 441, "symmetry": "A1g", "allowed_in": "Raman", "gruneisen_parameter": 2.0, "slope_cm-1_per_GPa": 4.2, "kinetic_energy_and_motion": "B 81%, Co 19%; stretches Co–B"}, {"frequency_cm-1": 488, "symmetry": "Eg", "allowed_in": "Raman", "gruneisen_parameter": null, "slope_cm-1_per_GPa": null, "kinetic_energy_and_motion": "B 85%, Co 15%; stretches Co–B"}, {"frequency_cm-1": 509, "symmetry": "T2g", "allowed_in": "Raman", "gruneisen_parameter": 2.35, "slope_cm-1_per_GPa": 5.7, "kinetic_energy_and_motion": "B 93%; stretches Co–B"}, {"frequency_cm-1": 542, "symmetry": "T1u", "allowed_in": "infrared", "gruneisen_parameter": 1.96, "slope_cm-1_per_GPa": 5.1, "kinetic_energy_and_motion": "B 91%; stretches Co–B"}, {"frequency_cm-1": 560, "symmetry": "T1g", "allowed_in": "neither Raman nor infrared", "gruneisen_parameter": 1.59, "slope_cm-1_per_GPa": 4.2, "kinetic_energy_and_motion": "B 91%; stretches Co–B"}, {"frequency_cm-1": 566, "symmetry": "T2u", "allowed_in": "neither Raman nor infrared", "gruneisen_parameter": 2.05, "slope_cm-1_per_GPa": 5.5, "kinetic_energy_and_motion": "B 90%; stretches Co–B"}], "bulk_modulus_GPa": 210}, "structure": {"cell": {"a": 10.514}, "sites": [["Co", "4a", 0, 0, 0], ["Co", "32f", 0.3856, 0.3856, 0.3856], ["Co", "48h", 0, 0.1704, 0.1704], ["Sn", "8c", 0.25, 0.25, 0.25], ["B", "24e", 0.2737, 0, 0]], "relaxed_in": "r²SCAN", "starting_structure": "a calculated one from the Materials Project"}, "ground_state": {"method": "r²SCAN", "program": "dft", "energy_above_hull_meV_per_atom": 39, "magnetic_order": "ferromagnetic"}, "notes_on_the_results": {"notes": ["The lines at 139, 214, 236, 260, 286 and 488 cm⁻¹ move too unevenly on the two sides to have a single slope. Squeezing and stretching give Grüneisen parameters of −16.37 and −3.19 at 139 cm⁻¹; 1.99 and 0.34 at 214 cm⁻¹; 0.47 and 4.01 at 236 cm⁻¹; 4.52 and 2.38 at 260 cm⁻¹; 2.90 and 5.85 at 286 cm⁻¹; 2.35 and 4.13 at 488 cm⁻¹. Any other figure for such a line is the mean of the two sides', and counts as no value.", "If it's really a metal, free electrons largely hide the infrared lines.", "Its stability wasn't tested further by a spectrum from frozen waves."]}, "run_times": {"this_property": ["r²SCAN relaxation in a fixed cell, 3 runs (29 atoms, 7×7×7 k-mesh, spin-polarised): from 60 s (4 steps) to 79 s (3 steps) on 16 vCPUs (AMD EPYC), summing to 3.5 min.", "r²SCAN finite-difference Γ-point phonons with their ground state, 3 runs (29 atoms, 7×7×7 k-mesh, spin-polarised): 49 to 67 min each on 16 vCPUs (AMD EPYC), summing to 2.8 h.", "Together these used 46 vCPU-hours."]}}